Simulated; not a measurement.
{"formula": "MnO", "space_group": "Fm-3m", "property": "the elastic constants, and the bulk, shear and Young's moduli, in a hybrid", "method": {"name": "small strains in a hybrid, starting from the crystal as relaxed in r²SCANh", "program": "dft", "run_in": "r²SCANh", "as_run": ["The DFT code strained the relaxed crystal in r²SCANh. Its stresses aren't corrected for its coarse k-mesh, since r²SCAN may not hold this insulator's state."], "in_general": "The crystal is strained slightly along each independent direction, in the hybrid that relaxed it and its own magnetic order. Each cell's atoms are relaxed on a coarse k-mesh, and r²SCAN's change of stress on a fine one corrects for that, except in a magnetic or correlated insulator, or where a strain nearly closes r²SCAN's gap. The moduli are Hill's means at 0 K. The DFT code relaxes the crystal and each strained cell's atoms, and gives the stresses. Our own scripts combine them and fit the constants."}, "notes": ["The DFT code strained the relaxed crystal in r²SCANh. Its stresses aren't corrected for its coarse k-mesh, since r²SCAN may not hold this insulator's state."], "structure": {"cell": {"a": 4.415}, "sites": [["Mn", "4a", 0, 0, 0], ["O", "4b", 0.5, 0.5, 0.5]], "relaxed_in": "r²SCANh", "starting_structure": "a measured one from the Crystallography Open Database"}, "values": {"bulk_modulus_in_GPa": 168, "shear_modulus_in_GPa": 68, "Young's_modulus_in_GPa": 180}, "notes_on_the_results": {"notes": ["Elastic constants in GPa (atoms relaxed under strains of about 1%, averaged over magnetic domains): C₁₁ = 241, C₁₂ = 131, C₄₄ = 78.9.", "A polycrystal, by Hill's mean: bulk modulus 168 GPa, shear modulus 68.3 GPa, Young's modulus 180 GPa, Poisson's ratio 0.32."]}, "run_times": {"this_calculation": ["r²SCANh relaxation in a fixed cell for the elastic constants, 5 runs (4 atoms, 108 k-points, spin-polarised, 1 step): 21 to 36 s each on 16 vCPUs, summing to 2.1 min."]}}